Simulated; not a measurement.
{"formula": "Dy3S2Cl5", "space_group": "Pnma", "property": "effective masses", "method": {"name": "r²SCAN without spin–orbit coupling or phonons, as the bare bands' conductivity masses, averaged over each edge's carriers at 300 K", "program": "Our DFT code and BoltzTraP2 26.3.1", "known_error": "We have no test with 4f electrons in the core, and in our tests against HSE06 with spin–orbit coupling, r²SCAN's mean masses were 8% off for the electrons of 12 semiconductors and 13% off for the holes of nine, which were mostly too light."}, "notes": ["A carrier's mass is the harmonic mean over directions.", "The distance to the next band is the least at one k-point, among the states within 0.1 eV of the edge.", "Real 4f levels, which are left out, can lie within the gap, and then take the place of a band edge.", "Values are capped at 50 mₑ. A heavier mass is only rough, and the interpolation's noise can make it far too light.", "Coordinates of k are in the reciprocal axes of the conventional cell.", "The remaining notes are on the crystal's structure and ground state.", "Dy is calculated as trivalent, with its 4f electrons held in the core, so their moment and levels are left out. Its PAW file is pslibrary's, regenerated with an added f projector that was set by agreement with VASP.", "The gap in r²SCAN is usually too narrow, but the 4f levels that are left out, above all Pr's and Tb's, can really lie inside a wide gap, and make the real one narrower still."], "values": {"electron_mass_mₑ": 2.5, "electron_masses_by_direction_mₑ": {"along c": 2.2, "along b": 2.2, "along a": 3.1}, "electron_density_of_states_mass_mₑ": 4.3, "effective_density_of_conduction_states_at_300_K_per_cm3": 2.3e+20, "conduction_bottom_at": "near k = (0.2, 0, 0.44)", "distance_to_the_next_conduction_band_eV": 0.0, "hole_mass_mₑ": 1.2, "hole_masses_by_direction_mₑ": {"along a": 0.45, "along c": 3.5, "along b": "over 50"}, "hole_density_of_states_mass_mₑ": 2.6, "effective_density_of_valence_states_at_300_K_per_cm3": 1e+20, "valence_top_at": "Γ", "distance_to_the_next_valence_band_eV": 0.0}, "structure": {"cell": {"a": 6.793, "b": 21.653, "c": 6.339}, "sites": [["Dy", "4c", 0.0395, 0.25, 0.0506], ["Dy", "8d", 0.1221, 0.0975, 0.4507], ["S", "8d", 0.1693, 0.6721, 0.6899], ["Cl", "4c", 0.1857, 0.25, 0.6549], ["Cl", "8d", 0.0371, 0.6166, 0.1643], ["Cl", "8d", 0.1695, 0.5196, 0.6748]], "relaxed_in": "r²SCAN", "starting_structure": "a calculated one from the Materials Project"}, "ground_state": {"method": "r²SCAN", "program": "our DFT code", "energy_above_hull_meV_per_atom": 6, "magnetic_order_without_4f_moments": "none"}, "notes_on_the_results": {"notes": ["Holes, whose edge lies at Γ: 0.45 mₑ along a, 3.55 along c and 110 along b, with a harmonic mean of 1.19. Their density-of-states mass, with all bands and valleys, is 2.59 mₑ. Two bands meet at the edge, to within 5 meV."]}, "run_times": {"this_property": ["Our DFT code, r²SCAN single point with band energies, 6 runs (40 atoms, 12 k-points): from 17 s (bands at 21 k-points) to 2.2 min (bands at 320 k-points) on 16 vCPUs (AMD EPYC), summing to 7.4 min.", "Our DFT code, r²SCAN single point with band energies (40 atoms, 12 k-points, bands at 2 k-points): 22 s on 4 vCPUs (AMD EPYC).", "BoltzTraP2, band interpolation and Boltzmann transport (40 atoms, 17 bands, 507 irreducible k-points): 12 s on 4 vCPUs (AMD EPYC).", "Together these used 2.0 vCPU-hours."]}}